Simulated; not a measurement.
{"formula": "Cs3LaSm2Te6", "space_group": "C2/m", "property": "effective masses", "method": {"name": "r²SCAN+rVV10 without spin–orbit coupling or phonons, as the bare bands' conductivity masses, averaged over each edge's carriers at 300 K", "program": "Our DFT code and BoltzTraP2 26.3.1", "known_error": "We have no test with 4f electrons in the core, and in our tests against HSE06 with spin–orbit coupling, r²SCAN's mean masses were 8% off for the electrons of 12 semiconductors and 13% off for the holes of nine, which were mostly too light."}, "notes": ["A carrier's mass is the harmonic mean over directions.", "The distance to the next band is the least at one k-point, among the states within 0.1 eV of the edge.", "Spin–orbit coupling on its heavy atoms can change the masses markedly.", "Real 4f levels, which are left out, can lie within the gap, and then take the place of a band edge.", "Coordinates of k are in the reciprocal axes of the conventional cell.", "The remaining notes are on the crystal's structure and ground state.", "Sm is calculated as trivalent, with its 4f electrons held in the core, so their moment and levels are left out. Its PAW file is pslibrary's, regenerated with an added f projector that was set by agreement with VASP.", "Sm's empty 4f level may really lie below the conduction band, and narrow the gap.", "The gap in r²SCAN+rVV10 is typically 20 to 30% too narrow, by our tests.", "With spin–orbit coupling a gap in r²SCAN+rVV10 is usually too narrow, so it needn't be nearer the real one than the gap without.", "The ground state's values with spin–orbit coupling are our DFT code's without it, plus the changes that VASP finds in r²SCAN, since our DFT code can't add it with our PAW files that hold 4f electrons in the core."], "caution": "The crystal's structure or ground state is in some doubt; see the notes after the results.", "structure": {"cell": {"a": 8.006, "b": 13.867, "c": 9.261, "beta": 106.75}, "sites": [["Cs", "2a", 0, 0, 0], ["Cs", "4g", 0, 0.3356, 0], ["La", "2d", 0, 0.5, 0.5], ["Sm", "4h", 0, 0.1669, 0.5], ["Te", "4i", 0.2246, 0, 0.6953], ["Te", "8j", 0.2358, 0.3298, 0.6965]], "relaxed_in": "r²SCAN+rVV10", "starting_structure": "a calculated one from the Alexandria database"}, "values": {"electron_mass_mₑ": 0.5, "electron_masses_by_direction_mₑ": {"along b": 0.45, "along a": 0.45, "normal to the ab plane": 0.63}, "electron_density_of_states_mass_mₑ": 1.2, "effective_density_of_conduction_states_at_300_K_per_cm3": 3.5e+19, "conduction_bottom_at": "zone-boundary point k = (0, 1, 0)", "distance_to_the_next_conduction_band_eV": 0.27, "hole_mass_mₑ": 0.65, "hole_masses_by_direction_mₑ": {"along a": 0.47, "along b": 0.47, "normal to the ab plane": 2.7}, "hole_density_of_states_mass_mₑ": 1.2, "effective_density_of_valence_states_at_300_K_per_cm3": 3.4e+19, "valence_top_at": "Γ", "distance_to_the_next_valence_band_eV": 0.0}, "ground_state": {"method": "r²SCAN+rVV10", "program": "our DFT code", "energy_above_hull_meV_per_atom": 1, "magnetic_order_without_4f_moments": "none"}, "notes_on_the_results": {"notes": ["Two bands meet at the valence top, to within 5 meV.", "The remaining notes are on the crystal's structure and ground state.", "The ground state's band edges weren't searched for again with spin–orbit coupling, so its gap with that may be too wide."]}, "run_times": {"this_property": ["Our DFT code, r²SCAN+rVV10 single point with band energies, 6 runs (12 atoms, 3×3×3 k-mesh): from 6 s (bands at 33 k-points) to 53 s (bands at 320 k-points) on 16 vCPUs, summing to 2.4 min.", "BoltzTraP2, band interpolation and Boltzmann transport (12 atoms, 6 bands, 746 irreducible k-points): 14 s on 4 vCPUs (AMD EPYC).", "Together these used 39 vCPU-minutes."]}}